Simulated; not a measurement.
{"material": "amorphous Al₆₁Mg₁₇Ge₁₄Si₈ oxide", "nominal_atomic_percent": {"Al": 24.16, "Ge": 5.54, "Mg": 6.73, "O": 60.4, "Si": 3.17}, "how_its_cells_were_made": "The learned potential PET-MAD-S 1.6 cooled 6 melts of about 99 atoms (starting temperature 3000 to 3400 K) at 65 to 74 K/ps, with its pressure corrected to DFT's, to 45% of their starting temperature, and then to 300 K in a few ps. VASP, in r²SCAN+rVV10 without spin, then relaxed each glass's atoms and volume at 0 K. Springs kept the hot anions from pairing. So fast a quench leaves more disorder than a real glass has, and the composition may really crystallise or unmix.", "cell": "Number 3 of 6. One cell's values scatter about the glass's.", "atoms_in_the_cell": {"Al": 24, "Ge": 6, "Mg": 6, "O": 60, "Si": 3}, "structure": {"method": "A learned potential's quench, last relaxed in r²SCAN+rVV10 by our DFT code.", "cubic_cell_side_angstrom": 10.455, "positions_angstrom": {"Al": [[0.61, 1.31, 7.5], [8.5, 2.38, 9.13], [1.23, 5.64, 7.49], [6.45, 3.04, 1.94], [5.58, 8.25, 1.59], [6.83, 0.13, 2.83], [10.2, 10.01, 5.26], [3.84, 5.07, 8.18], [0.42, 4.37, 0.05], [2.72, 9.42, 4.15], [4.91, 0.93, 5.16], [4.16, 0.69, 1.85], [9.19, 1.89, 3.19], [1.24, 8.49, 1.09], [3.68, 6.02, 1.05], [2.76, 7.36, 9.41], [0.29, 6.18, 2.81], [1.32, 0.51, 2.57], [9.87, 3.39, 6.32], [6.02, 3.36, 8.03], [6.38, 6.1, 6.37], [8.09, 4.67, 3.94], [7.72, 1.59, 5.58], [4.39, 8.76, 6.88]], "Ge": [[7.36, 8.7, 9.59], [2.99, 2.37, 9.56], [5.66, 5.53, 3.34], [9.66, 6.69, 5.76], [7.91, 4.75, 10.16], [2.45, 3.15, 5.78]], "Mg": [[8.29, 7.4, 1.72], [4.46, 9.96, 9.75], [1.61, 8.76, 7.43], [7.76, 8.59, 6.56], [1.81, 3.28, 2.23], [9.95, 7.2, 9.11]], "O": [[7.73, 0.17, 6.8], [6.56, 0.92, 4.4], [4.21, 5.91, 4.44], [9.59, 2.32, 7.71], [8.1, 6.51, 6.52], [0.35, 10.18, 6.91], [3.91, 5.82, 9.8], [2.74, 1.54, 2.32], [10.44, 4.99, 6.37], [8.51, 3.28, 5.26], [9.33, 8.45, 5.21], [6.27, 7.73, 0.05], [5.87, 1.35, 1.93], [6.58, 3.95, 0.46], [0.59, 5.45, 9.14], [5.44, 5.01, 7.39], [3.9, 1.2, 10.45], [2.48, 4.27, 7.13], [9.15, 0.89, 4.69], [5.31, 3.89, 2.9], [7.64, 4.07, 8.51], [9.11, 0.95, 9.93], [10.32, 7.56, 1.85], [5.81, 7.78, 6.54], [4.22, 10.38, 3.86], [9.53, 5.83, 4.13], [4.94, 6.7, 2.09], [1.89, 3.33, 0.07], [2.98, 8.82, 5.81], [3.77, 2.14, 5.6], [0.37, 7.23, 7.05], [2.15, 4.06, 4.32], [6.29, 2.18, 6.62], [7.36, 5.83, 2.66], [3.6, 8.76, 8.51], [5.08, 0.02, 6.78], [8.49, 9.09, 0.47], [4.59, 9.57, 1.16], [8.46, 0.61, 2.11], [6.85, 8.85, 2.64], [0.4, 4.8, 1.75], [2.74, 6.53, 7.8], [8.03, 3.18, 2.83], [0.34, 10.19, 1.16], [2.61, 7.35, 0.75], [3.0, 4.95, 2.22], [1.67, 6.58, 3.83], [8.59, 6.3, 10.4], [4.28, 3.32, 8.75], [1.13, 8.3, 9.55], [2.22, 9.3, 2.41], [6.62, 5.2, 4.87], [2.04, 1.47, 8.42], [0.32, 2.01, 2.65], [6.74, 1.81, 8.87], [0.88, 2.37, 6.02], [9.29, 3.56, 10.31], [1.16, 10.32, 4.29], [6.24, 9.88, 8.86], [8.46, 8.29, 8.37]], "Si": [[6.43, 0.66, 7.66], [9.26, 0.05, 0.76], [2.82, 5.46, 3.76]]}}, "density": {"method": "The volume that VASP's r²SCAN+rVV10 gave after the learned potential's quench.", "known_error": "It was 4% from the measured density (root mean square) in 45 oxide glasses and dense films.", "g_per_cm3": 3.3}, "thermal_conductivity": {"method": "Calculated by the harmonic theory of Allen and Feldman, in r²SCAN+rVV10 without spin, by our plane-wave PAW DFT code. That relaxed the cell's atoms again at its volume, to 0.003 eV/Å, and found its force constants by perturbation theory, at 500 eV and Γ. They were interpolated to 4×4×4 wavevectors, with the long-ranged forces of the Born charges. A mode's diffusivity sums its couplings to the others by the heat flux, and we gave that sum's delta function a Gaussian's standard deviation of 1.5 meV, which is four spacings of the lower half of the modes. The modes have Bose–Einstein statistics, and the structure is frozen at every temperature. Anharmonicity, the long free paths of sound waves, any electrons' heat and a film's interfaces are left out.", "known_error": "It usually reads low, and it failed its check on films. For about 55 bulk oxide glasses at room temperature, it gave a median 0.8 of the measured value, and 0.65 to 1.1 for eight in ten. About a quarter of those were measured as diffusivities, which we multiplied by our own heat capacities. For 19 oxide and nitride films the median was 0.8 too, but that range was 0.5 to 1.6, and it predicted the changes between one laboratory's films no better than assuming none. In–Zn and In–Ga–Zn oxides read 0.45 to 0.75, and no oxide of Hf or Zr could be checked. Other temperatures are nearly unchecked, and the cold values can be much lower still, as Si₃N₄'s was at 100 K.", "at_300_k_w_per_m_k": 1.24, "along_x_y_and_z_at_300_k_w_per_m_k": [1.34, 1.23, 1.15], "by_temperature_w_per_m_k": {"100 K": 0.526, "150 K": 0.795, "200 K": 0.993, "250 K": 1.14, "300 K": 1.24, "400 K": 1.38, "500 K": 1.45, "600 K": 1.5}}, "dielectric_response": {"method": "Perturbation theory in r²SCAN+rVV10 by our DFT code, on a shifted 2×2×2 mesh, with the ions' part from the harmonic modes at Γ. One soft mode can dominate that part in a cell.", "known_error": "These weren't themselves checked against measurements. In 356 oxide cells both constants were a median 2% above those of a method in VASP, whose static constant erred by about 25% against measured oxides. That one was 1.6 to 1.8 times too high for five of nine films with much La or Zr, and only 0.4 to 0.6 of the four highest measured constants, those of Nb₂O₅, SrTa₂O₆, LaLuO₃ and a bismuth borate.", "electronic_dielectric_constant": 2.79, "static_dielectric_constant": 7.44, "mean_born_charges_e": {"Al": 2.74, "Ge": 3.27, "Mg": 2.06, "O": -1.79, "Si": 3.21}}, "run_times": ["r²SCAN+rVV10 relaxation, perturbation theory with a field and Allen–Feldman sums in our DFT code (99 atoms): 372 s on 16 vCPUs (AMD EPYC)."]}